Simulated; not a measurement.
{"formula": "CuAuAl", "space_group": "C2/m", "property": "optical response and colour of a metal", "method": {"name": "r²SCAN", "program": "dft", "known_error": "In our tests on 21 metals, its reflectance near 633 nm missed the measured one by 4 percentage points in the median, but by 19 to 28 in copper, TiN and AuAl₂, and in an earlier test by 38 in VN."}, "notes": ["The spectrum is that of independent particles, without local fields or spin–orbit coupling. The free electrons' damping isn't calculated, but taken as 0.1 eV. The transitions between bands are smeared by 0.1 eV, and their lifetimes, which would smooth peaks and dips, are left out.", "A reflectance is a flat surface's at normal incidence, and the colour is that of its mirror reflection in daylight. They and ε are means over polarisations. The film is free-standing and has that mean ε, and the sunlight is AM1.5G. The sphere is far smaller than the wavelength, and a value for a range is a mean over photon energy.", "r²SCAN puts the filled d bands of Cu and Au too high, so any transitions from them begin too low, in a true metal by some tenths of an eV.", "The lowest plasmon is taken as the first energy at which ε₁ rises through zero with an ε₂ under 2, or under 5 if that zero is sharp. The strongest peak of energy loss can lie far higher. Over 8 eV ε₁ often grazes zero, so the plasmon can be many eV wide, and another zero could have counted. Its energy hasn't been tested against measurement."], "caution": "The crystal's structure or ground state is in some doubt; see the notes after the results.", "structure": {"cell": {"a": 8.335, "b": 3.624, "c": 6.428, "beta": 105.52}, "sites": [["Cu", "4i", 0.1405, 0, 0.4346], ["Au", "4i", 0.4039, 0, 0.2651], ["Al", "4i", 0.3247, 0, 0.854]], "relaxed_in": "r²SCAN", "starting_structure": "a calculated one from the Alexandria database"}, "values": {"unscreened_plasma_energy_of_free_electrons_eV": 6.97, "least_unscreened_plasma_energy_over_polarisations_eV": 6.34, "polarisation_of_plasmon_and_onset": "in the direction in which the crystal conducts best", "lowest_plasmon_eV": 12.36, "interband_onset_eV": null, "reflectance_percent": {"450 nm": 54, "550 nm": 67, "633 nm": 75, "650 nm": 76}, "permittivity_at_633_nm": {"ε1": -15, "ε2": 12}, "interband_ε2": {"0.5 eV": 54, "0.75 eV": 48, "1 eV": 44, "1.25 eV": 30, "1.5 eV": 20, "2 eV": 11, "3 eV": 9.6, "5 eV": 5.0}, "plasmonic_quality_−ε1/ε2_at_633_nm": 1.2, "colour_CIELAB": {"L*": 86, "a*": 2, "b*": 12, "C*": 12}, "sunlight_absorbed_by_an_opaque_piece_percent": 26, "daylight_through_a_10_nm_film_percent": 34, "width_of_hyperbolic_range_eV": 0.0, "absorption_of_a_small_sphere_in_water_um2_per_um3": {"400 to 700 nm": 22, "700 to 1350 nm": 2.7}, "mean_interband_ε2_from_800_to_2500_nm": 39}, "ground_state": {"method": "r²SCAN", "program": "dft", "energy_above_hull_meV_per_atom": 20, "magnetic_order": "none"}, "notes_on_the_results": {"notes": ["The free electrons' plasma energy is 6.97 eV (7.6 at 25° from a, 6.9 along b and 6.3 at 41° from c). The plasmon is given for light polarised in the direction in which the crystal conducts best. With the transitions between bands, the lowest plasmon lies at 12.36 eV, where that polarisation's ε₁ rises through zero and ε₂, with the free electrons' part, is 1.8.", "For light polarised in the direction in which the crystal conducts best, the ε₂ of the transitions between bands is already over 1 at 0.3 eV, the lowest energy that is looked at, so no onset is given. A clear window, in which it stays under 1 just above the plasmon, is looked for only where the plasmon lies under 5 eV.", "At 633 nm, depending on the polarisation, the reflectance runs from 72 to 79%, a contrast of 7 points.", "The absorption of a small sphere of it in water has no strong, clear peak between 0.5 and 5 eV, but rises to 104 μm² per μm³ by 5 eV. The sphere's plasmon needs ε₁ near −3.5 and a small ε₂.", "From 3.16 eV to 3.41 eV, ε₁ is negative for one polarisation and positive for another. But to count as hyperbolic it has to be larger in size than ε₂ in both, and no such range is 0.05 eV wide. Within that stretch it comes nearest at 3.28 eV, where ε is −5.1 + 8.2i along b and 0.21 + 9.2i at 13° from c.", "The remaining notes are on the crystal's structure and ground state.", "Another structure of this formula, one from Alexandria in space group I4mm, lies 6 meV per atom below the crystal."]}, "run_times": {"this_property": ["r²SCAN single point with independent-particle optics (6 atoms, 720 k-points, 180-point k-mesh for the optics, 72 bands, k·p interpolation between the k-points): 2.4 min on 4 vCPUs (Intel Xeon)."]}}